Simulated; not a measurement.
{"formula": "GdMgZn2", "space_group": "Fm-3m", "property": "optical response and colour of a metal", "method": {"name": "r²SCAN", "program": "dft", "known_error": "In our tests on 21 metals, its reflectance near 633 nm missed the measured one by 4 percentage points in the median, but by 19 to 28 in copper, TiN and AuAl₂, and in an earlier test by 38 in VN."}, "notes": ["The spectrum is that of independent particles, without local fields or spin–orbit coupling. The free electrons' damping isn't calculated, but taken as 0.1 eV. The transitions between bands are smeared by 0.1 eV, and their lifetimes, which would smooth peaks and dips, are left out.", "A reflectance is a flat surface's at normal incidence, and the colour is that of its mirror reflection in daylight. They and ε are means over polarisations. The film is free-standing and has that mean ε, and the sunlight is AM1.5G. The sphere is far smaller than the wavelength, and a value for a range is a mean over photon energy. The dip is the lowest clear local minimum from 390 to 750 nm, and its place is only rough.", "The lowest plasmon is taken as the first energy at which ε₁ rises through zero with an ε₂ under 2, or under 5 if that zero is sharp. The strongest peak of energy loss can lie far higher. Over 8 eV ε₁ often grazes zero, so the plasmon can be many eV wide, and another zero could have counted. Its energy hasn't been tested against measurement.", "The remaining notes are on the crystal's structure and ground state.", "r²SCAN can choose the wrong magnetic order in a metal."], "caution": "Some of these results are doubtful; see the notes after them.", "structure": {"cell": {"a": 6.826}, "sites": [["Gd", "4a", 0, 0, 0], ["Mg", "4b", 0.5, 0.5, 0.5], ["Zn", "8c", 0.25, 0.25, 0.25]], "relaxed_in": "r²SCAN", "starting_structure": "a calculated one from the Materials Project"}, "values": {"unscreened_plasma_energy_of_free_electrons_eV": 4.67, "lowest_plasmon_eV": 12.93, "interband_onset_eV": null, "reflectance_percent": {"450 nm": 49, "550 nm": 56, "633 nm": 54, "650 nm": 52}, "permittivity_at_633_nm": {"ε1": 1.9, "ε2": 21}, "dip_in_reflectance": {"wavelength_nm": 390, "reflectance_percent": 46}, "interband_ε2": {"0.5 eV": 38, "0.75 eV": 15, "1 eV": 21, "1.25 eV": 29, "1.5 eV": 25, "2 eV": 22, "3 eV": 13, "5 eV": 5.5}, "colour_CIELAB": {"L*": 79, "a*": -2, "b*": 6, "C*": 6}, "sunlight_absorbed_by_an_opaque_piece_percent": 42, "daylight_through_a_10_nm_film_percent": 24, "width_of_hyperbolic_range_eV": null, "absorption_of_a_small_sphere_in_water_um2_per_um3": {"400 to 700 nm": 16, "700 to 1350 nm": 5.8}, "mean_interband_ε2_from_800_to_2500_nm": 23}, "ground_state": {"method": "r²SCAN", "program": "dft", "energy_above_hull_meV_per_atom": 0, "magnetic_order": "antiferromagnetic"}, "notes_on_the_results": {"notes": ["The free electrons' plasma energy is 4.67 eV (4.8 at 55° from c, 4.6 at 39° from c and 4.6 at 37° from b). The mean ε₁ first rises through zero at 0.96 eV, but with an ε₂ of 21 that is too damped to count as a plasmon. The lowest zero that is sharp, or has little loss, is the plasmon at 12.93 eV.", "Up to 8 eV, the mean ε₂ of the transitions between bands has local peaks of 30 at 1.3 eV and 19 at 3.4 eV. It is already over 1 at 0.3 eV, the lowest energy that is looked at, so no onset is given. A clear window, in which it stays under 1 just above the plasmon, is looked for only where the plasmon lies under 5 eV.", "At 633 nm, depending on the polarisation, the reflectance runs from 51 to 55%, a contrast of 3 points by the unrounded values.", "Between 0.5 and 5 eV, a small sphere of it in water absorbs with its most prominent peak at 3.04 eV, where its cross-section for each volume is 23 μm² per μm³ and ε is −0.34 + 13i for the polarisation that absorbs most. By 5 eV that cross-section has risen further, to 96. The sphere's plasmon needs ε₁ near −3.5 and a small ε₂.", "From 1.97 eV to 2.08 eV, ε₁ is negative for one polarisation and positive for another, and that is the widest of several such stretches. But to count as hyperbolic it has to be larger in size than ε₂ in both, and no such range is 0.05 eV wide. Within that stretch it comes nearest at 2.04 eV, where ε is −2.2 + 21i at 35° from c and 2.3 + 24i at 55° from a.", "These are the figures of the magnetic order that is given, and can change much with that order. The plasma energy and colour can be far off if the moments are false. Its magnetic order, with its orbitals, has less symmetry than the structure, and so adds to any difference between polarisations. Domains, or warmth, would average that part out. r²SCAN misplaces the f levels of Gd, so the transitions from or to them are unreliable.", "The order of its spins splits polarisations that the structure makes alike, so its contrast between polarisations and any hyperbolic range may owe something to that order, and aren't given as values.", "The remaining notes are on the crystal's structure and ground state.", "In its magnetic order, a distortion strains the crystal by up to 0.3% and shifts atoms by up to 0.01 Å, which is averaged out in the structure that is given."]}, "run_times": {"this_property": ["r²SCAN single point with independent-particle optics (8 atoms, 500 k-points, 124 bands, k·p interpolation between the k-points, spin-polarised): 1.9 min on 4 vCPUs (Intel Xeon)."]}}